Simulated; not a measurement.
{"formula": "SrMg3Zn3", "space_group": "P6_3/m", "property": "relaxed structure and formation energy", "method": {"name": "r²SCAN", "program": "dft", "known_error": "On alloys and other crystals with few anions or none in our tests, it missed measured formation enthalpies by 0.05 eV per atom and volumes by 1.5% on average. Its competing phases and elements may have used any of our builds. Put on one zero, their energies agreed within 0.13 meV per atom in nine of ten, but about one magnetic run in fifty ended in another state."}, "notes": ["The hull is built from a list of measured and predicted phases of these elements, in the same method. Most of those were relaxed by a learned potential and then loosely by DFT, which in a few left the potential's cell as it was.", "The states at the Fermi level are averaged over about 0.1 eV.", "The formation energy is relative to fcc Sr (ferromagnetic in r²SCAN, unlike the real metal; the moments lower that metal by about 8 meV per Sr atom), hcp Mg and hcp Zn.", "Our list of phases has no other structure of this formula, so none was compared."], "structure": {"cell": {"a": 8.761, "c": 4.652}, "sites": [["Sr", "2c", "1/3", "2/3", 0.25], ["Mg", "6h", 0.2606, 0.0334, 0.25], ["Zn", "6h", 0.4589, 0.4008, 0.25]], "relaxed_in": "r²SCAN", "before_relaxation": {"source": "a calculated one from the Alexandria database", "space_group": "P6_3/m", "cell": {"a": 9.325, "c": 4.355}, "sites": [["Sr", "2c", "1/3", "2/3", 0.25], ["Mg", "6h", 0.2751, 0.0503, 0.25], ["Zn", "6h", 0.4535, 0.4029, 0.25]]}}, "values": {"formation_energy_eV_per_atom": -0.071, "energy_above_hull_meV_per_atom": 98, "cohesive_energy_eV_per_atom": 1.69, "band_gap_eV": 0.0, "states_at_fermi_level_per_eV_per_atom": 0.52, "unenhanced_sommerfeld_coefficient_mJ_per_K2_per_mol_of_atoms": 1.22, "density_g_per_cm3": 3.83, "volume_Å3_per_atom": 22.09, "magnetic_order": "none", "dimensions_of_bonding": 3, "is_polar": false, "nearest_neighbours_Å": {"Zn–Zn": 2.77, "Mg–Zn": 2.79, "Sr–Zn": 3.03}, "neighbours": {"Sr": "9 Zn (3 at 3.03 and 6 at 3.19 Å) and 3 Mg at 3.57 Å", "Mg": "4 Zn (1 at 2.79, 1 at 2.86 and 2 at 2.92 Å), 4 Mg at 3.17 Å and 1 Sr at 3.57 Å", "Zn": "2 Zn at 2.77 Å, 4 Mg (1 at 2.79, 1 at 2.86 and 2 at 2.92 Å) and 3 Sr (1 at 3.03 and 2 at 3.19 Å)"}, "lowest_mixture_of_other_formulas": [{"formula": "SrMgZn5", "space_group": "Pnma", "share_of_atoms": 0.448, "formation_energy_eV_per_atom": -0.232, "structure_is_by_analogy": true}, {"formula": "SrMg9Zn2", "space_group": "I4_1/amd", "share_of_atoms": 0.355, "formation_energy_eV_per_atom": -0.096, "structure_is_from": "Alexandria"}, {"formula": "SrMg2Zn", "space_group": "Cmcm", "share_of_atoms": 0.197, "formation_energy_eV_per_atom": -0.156, "structure_is_from": "Alexandria"}], "energy_above_that_mixture_meV_per_atom": 98}, "notes_on_the_results": {"notes": ["DFT reaches this structure both by itself and after a learned potential has taken the relaxation's first steps. No distortion of lower symmetry was looked for, except any that an order of spins or orbitals brings, so the crystal may be unstable against one.", "No lower state came from starting with parallel spins."]}, "run_times": {"relaxation_and_ground_state": ["The learned potential PET-MAD, first guess at the structure, which DFT may not use (14 atoms): 15 s on 4 vCPUs (Intel Xeon).", "r²SCAN single point, 5 runs (14 atoms): from 18 s (128 k-points, light settings) to 44 s (54 k-points, spin-polarised) on 4 vCPUs (Intel Xeon), summing to 2.5 min.", "r²SCAN single point (14 atoms, 396 k-points): 16 s on 16 vCPUs (Intel Xeon).", "r²SCAN relaxation, 4 runs (14 atoms): from 10 s (200 k-points, 5 steps) to 27 s (144 k-points, 11 steps) on 16 vCPUs (Intel Xeon), summing to 77 s.", "r²SCAN relaxation (14 atoms, 54 k-points, 5 steps): 22 s on 4 vCPUs (Intel Xeon).", "r²SCAN single point with band energies (14 atoms, 225 k-points, bands at 108 k-points): 22 s on 16 vCPUs (Intel Xeon).", "Together these used 43 vCPU-minutes."]}}